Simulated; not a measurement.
{"title": "H* + H* → H₂(g), at neighbouring atoms of two dimers in one row (Si–H and C–H) on H-covered Si(001)-2×1", "sort": "recombinative desorption", "process": "epitaxy on Si from the vapour, or its doping, pretreatment or contamination", "equation": "H* + H* → H₂(g)", "surface": "H-covered Si(001)-2×1: rows of dimers, eight to a cell. Each dangling bond bears H. The site is neighbouring atoms of two dimers in one row (Si and C), which each bear H. In the equation, * marks a group on the surface.", "series": [{"series": "recombinative desorption, as the site's atoms change (reaction: H* + H* → H₂(g); crystal: Si; face: (001)-2×1; cover of the other sites: H; site: neighbouring atoms of two dimers in one row)", "what_changes": "the site's atoms", "here": "at neighbouring atoms of two dimers in one row (Si–H and C–H)"}, {"series": "recombinative desorption, as the site changes (reaction: H* + H* → H₂(g); crystal: Si; face: (001)-2×1; cover of the other sites: H; site's atoms: Si and C)", "what_changes": "the site", "here": "at neighbouring atoms of two dimers in one row (Si–H and C–H)"}, {"series": "recombinative desorption, as the cover of the other sites changes (reaction: H* + H* → H₂(g); crystal: Si; face: (001)-2×1; at neighbouring atoms of two dimers in one row (Si–H and C–H))", "what_changes": "the cover of the other sites", "here": "H"}, {"series": "recombinative desorption, as the reaction changes (crystal: Si; face: (001)-2×1; cover of the other sites: H; site: neighbouring atoms of two dimers in one row; site's atoms: Si and C)", "what_changes": "the reaction", "here": "H* + H* → H₂(g), at neighbouring atoms of two dimers in one row (Si–H and C–H)"}], "method": {"slab": "The slab has 7 atomic layers, and was built at the bulk's r²SCAN+rVV10 lattice constants. Its lowest two layers are held, as is the underside's ending of H. The top's reconstruction and cover were chosen, and weren't tested against others. For this record DFT relaxed all but the 64 held atoms of the slab's 160 (Si₁₁₁CH₄₈), in a periodic cell of 15.37 by 15.37 Å at 90° (2.36 nm²) that is 25 Å high.", "dft": "Plane-wave PAW DFT in our DFT code, with a cutoff of 510 eV (around which the plane waves fade out), the single k-point (0.25, 0.25), Gaussian smearing of 0.02 eV and a dipole correction. Each gas is one molecule in a box, at the same cutoff. Structures were converged on r²SCAN+rVV10's own forces, to 0.03 eV/Å unless a doubt says otherwise, by our optimiser, in which a learned potential only chooses the next point. Each energy is then a single point with a search for lower electronic states, magnetic ones included. The values in HSE06-D3(BJ), rev-vdW-DF2 and RPBE are such single points on r²SCAN+rVV10's structures, and not those methods' own minima or saddles. RPBE has no dispersion term, so can put a state that dispersion binds, as it does a large adsorbed molecule, far too high.", "search": "Paths were searched with the potential PET-MAD (PET-MAD-S 1.6, learned from r²SCAN without spin), with D3(BJ) added. From 1 choice of reacting atoms it relaxed 95 poses with the bonds half made, tried to climb from 1 of them to saddles, and drove the bonds from 10 other starts, and found 11 paths, repeats included. One of the lowest paths was then tried in DFT. Each saddle has a negative curvature in DFT, and was followed down on both sides. A lower path, or another reaction altogether, may exist.", "clusters": "A value “on a cluster” is the slab's in HSE06-D3(BJ), plus the named method's less HSE06-D3(BJ)'s on CH16Si8, which is cut from each structure around the reacting atoms, with H on its 12 cut bonds. A gas is its own cluster. Those runs are our DFT code's, all-electron and scalar-relativistic, with the functionals in x2c-TZVPPall with added diffuse functions, and with no counterpoise correction. CCSD(T) is on restricted Hartree–Fock orbitals, with a frozen core and frozen natural orbitals, in x2c-TZVPPall, and MP2 adds the step to x2c-QZVPPall with diffuse functions, without extrapolating. Whatever the cluster leaves out, such as most of a molecule's binding by dispersion, stays the hybrid's. As a test of the cut, the change from r²SCAN+rVV10 to HSE06-D3(BJ) in the barrier differs by 0.07 eV between cluster and slab, or 2% of that value.", "zero_point_terms": "They are harmonic, from the vibrations of 11 atoms at and around the reacting bonds, with all the others held. Each is for r²SCAN+rVV10's own states, and needn't suit a method whose value is between others."}, "known_errors": ["This sort of step missed our check against measurements. Against 6 measured barriers to the desorption of H₂ from Si, Ge and diamond, and of HCl and HBr from Ge, with zero-point terms added and the lowest of our mechanisms for each, r²SCAN+rVV10 was off by 0.33 eV on average (15% of their mean size), and too high in 4. On the same structures the error was 0.34 eV (15%) in HSE06-D3(BJ), 0.43 eV (19%) in rev-vdW-DF2, 0.49 eV (21%) in RPBE. Of 8 differences over 0.3 eV between those cases, r²SCAN+rVV10 had the right sign in 8, and was off by 0.63 eV (39%) on average. Most of the references rest on desorption peaks with an assumed prefactor, and are uncertain by about 15%. The largest misses, on diamond, are each for one mechanism. ", "In 94 random steps of this kind, a second search with two to four times the tries found a path more than 0.1 eV lower, or one with no barrier, in 6, where barriers averaged 1.0 eV. Six slower ones hadn't ended, and neither search can find a mechanism that wasn't among its routes.", "On our structures, mostly of non-metals, VASP's single points repeated 133 of r²SCAN+rVV10's barriers to 0.008 eV on average (1% of their mean size), and 159 reaction energies to 0.012 eV (1%). A finer k-mesh moved such values by under 0.01 eV on average (under 1%), and by 0.17 eV at most.", "Energies are electronic ones, extrapolated to no smearing, with no zero-point, thermal or entropy terms and no spin–orbit coupling. They hold for this slab and coverage, and the slab's size wasn't varied for this case."], "reacting_bonds": {"site_and_mechanism": "the two groups join and leave", "bonds_to_form": ["H159–H160"], "bonds_to_break": ["Si11–H159", "C15–H160"]}, "outcome": "One saddle was found on the path.", "values": [{"quantity": "barrier", "definition": "The energy of the saddle less that of the surface before the step.", "eV": {"r²SCAN+rVV10": 3.15, "CCSD(T) on a cluster": 3.36, "HSE06-D3(BJ)": 3.22, "rev-vdW-DF2": 2.9, "RPBE": 2.98, "ωB97M-V on a cluster": 3.64}, "agreement": "The slab's 3 methods with dispersion span 0.32 eV, or 10% of r²SCAN+rVV10's value.", "zero_point_term_to_add_eV": {"r²SCAN+rVV10": -0.19}}, {"quantity": "reverse barrier", "definition": "The energy of the saddle less that of the path's end.", "eV": {"r²SCAN+rVV10": 0.46, "CCSD(T) on a cluster": null, "HSE06-D3(BJ)": 0.4, "rev-vdW-DF2": 0.38, "RPBE": 0.47, "ωB97M-V on a cluster": null}, "agreement": "The slab's 3 methods with dispersion span 0.08 eV, or 17% of r²SCAN+rVV10's value.", "zero_point_term_to_add_eV": {"r²SCAN+rVV10": 0.03}}, {"quantity": "reaction energy", "definition": "The energy of the products apart less that of the surface before the step. It's negative where the step releases energy. The surface after is the lowest of 3 relaxed forms.", "eV": {"r²SCAN+rVV10": 2.74, "CCSD(T) on a cluster": null, "HSE06-D3(BJ)": 2.89, "rev-vdW-DF2": 2.61, "RPBE": 2.49, "ωB97M-V on a cluster": null}, "agreement": "The slab's 3 methods with dispersion agree on the sign, and span 0.28 eV, or 10% of r²SCAN+rVV10's value. RPBE, without dispersion, has the same sign as r²SCAN+rVV10.", "zero_point_term_to_add_eV": {"r²SCAN+rVV10": -0.25}}, {"quantity": "reaction energy before anything leaves", "definition": "The energy of the path's end less that of the surface before the step.", "eV": {"r²SCAN+rVV10": 2.69, "CCSD(T) on a cluster": null, "HSE06-D3(BJ)": 2.82, "rev-vdW-DF2": 2.53, "RPBE": 2.5, "ωB97M-V on a cluster": null}, "agreement": "The slab's 3 methods with dispersion agree on the sign, and span 0.29 eV, or 11% of r²SCAN+rVV10's value. RPBE, without dispersion, has the same sign as r²SCAN+rVV10.", "zero_point_term_to_add_eV": {"r²SCAN+rVV10": -0.22}}, {"quantity": "desorption energy of what leaves", "definition": "The energy of the products apart less that of the path's end. It includes the surface's relaxation afterwards, and no barrier to it was searched for.", "eV": {"r²SCAN+rVV10": 0.05, "CCSD(T) on a cluster": null, "HSE06-D3(BJ)": 0.08, "rev-vdW-DF2": 0.08, "RPBE": -0.01, "ωB97M-V on a cluster": null}, "agreement": "The slab's 3 methods with dispersion agree on the sign, and span 0.03 eV.", "zero_point_term_to_add_eV": {"r²SCAN+rVV10": -0.03}}], "rate_constants": {"about": "log₁₀ of rates in s⁻¹ over one saddle at one site, by harmonic transition-state theory. Each takes its method's energies, and r²SCAN+rVV10's quantum vibrations of the atoms that the zero-point terms cover, with those under 50 cm⁻¹ raised to that. The spread is that of the methods with dispersion. It isn't the whole error, since tunnelling, other paths, anharmonic motion and the other atoms' entropy are left out. None is given where a barrier is too low for the theory, or from a molecule that the method binds by under 3kT. They haven't been checked against measurements, and aren't rates of growth or etching.", "tables": [{"of": "From the surface before the step over the saddle.", "rates": [{"celsius": 400, "log10_per_second": {"r²SCAN+rVV10": -8.9, "CCSD(T) on a cluster": -10.5, "HSE06-D3(BJ)": -9.4, "rev-vdW-DF2": -7.1, "RPBE": -7.6, "ωB97M-V on a cluster": -12.6}, "spread_in_decades": 5.5}, {"celsius": 600, "log10_per_second": {"r²SCAN+rVV10": -3.7, "CCSD(T) on a cluster": -5.0, "HSE06-D3(BJ)": -4.1, "rev-vdW-DF2": -2.3, "RPBE": -2.7, "ωB97M-V on a cluster": -6.5}, "spread_in_decades": 4.2}, {"celsius": 800, "log10_per_second": {"r²SCAN+rVV10": -0.5, "CCSD(T) on a cluster": -1.5, "HSE06-D3(BJ)": -0.8, "rev-vdW-DF2": 0.7, "RPBE": 0.3, "ωB97M-V on a cluster": -2.8}, "spread_in_decades": 3.5}, {"celsius": 1000, "log10_per_second": {"r²SCAN+rVV10": 1.8, "CCSD(T) on a cluster": 1.0, "HSE06-D3(BJ)": 1.5, "rev-vdW-DF2": 2.8, "RPBE": 2.5, "ωB97M-V on a cluster": -0.1}, "spread_in_decades": 2.9}]}]}, "notes": ["CCSD(T) on a cluster gave no energy for the path's end and the surface after the step. A closed shell or a doublet on the cluster can't stand for the slab's spin.", "ωB97M-V on a cluster gave no energy for the path's end and the surface after the step. A closed shell or a doublet on the cluster can't stand for the slab's spin."], "states": {"about": "All of these are r²SCAN+rVV10's, unless a key names another method. An atom's number is its place in the cell, and a bonded neighbour is any atom within about 1.3 times the sum of the covalent radii, which at a saddle can be a mere contact. Energies count from the surface before the step, with any arriving gas far away. An imaginary wavenumber is from DFT's curvature along a direction that the optimiser's model gave, so its size is a lower limit. Stiff vibrations are the harmonic ones above 1300 cm⁻¹, of the atoms around the reacting bonds alone. Bader's charges are left out where their basins were doubtful, and on a slab with covalent bonds between like atoms, where their signs can mislead. Löwdin's are on another scale, and are too positive by the electrons that their orbitals miss, as their mean shows. Atoms' moments are Hirshfeld's. A slab's gap and edges are those of the whole thin slab at its k-points, surface states and underside included, so they aren't the material's own. Those points omit Γ, so they can overstate even the slab's gap, and serve only to compare states. Where a molecule has no bound empty level, its LUMO is a state of its box. The dipole is the whole cell's, and is positive where its positive end is on top.", "in_order": [{"state": "the surface before the step", "is": "a minimum", "energy_eV": 0.0, "lengths_Å": {"H159–H160": 3.8, "Si11–H159": 1.49, "C15–H160": 1.1}, "stiff_vibrations_per_cm": [2147, 2156, 2159, 3010], "bonded_neighbours_Å": {"Si11": "H159 1.49, Si23 2.40, Si12 2.41, Si27 2.41", "C15": "H160 1.10, Si31 1.96, Si27 1.96, Si16 1.98", "H159": "Si11 1.49", "H160": "C15 1.10"}, "loewdin_charges_e": {"Si11": 0.12, "C15": -0.81, "H159": -0.05, "H160": 0.22, "mean of all atoms": 0.04}, "gap_eV": {"r²SCAN+rVV10": 1.91, "HSE06-D3(BJ)": 2.37}, "band_edges_from_the_vacuum_eV": {"r²SCAN+rVV10": {"highest_filled": -5.32, "lowest_empty": -3.41}, "HSE06-D3(BJ)": {"highest_filled": -5.57, "lowest_empty": -3.2}}, "dipole_e_Å": 0.26}, {"state": "the path's start", "is": "a minimum", "energy_eV": 0.0, "lengths_Å": {"H159–H160": 3.79, "Si11–H159": 1.49, "C15–H160": 1.1}}, {"state": "the saddle", "is": "a saddle", "energy_eV": 3.15, "lengths_Å": {"H159–H160": 0.91, "Si11–H159": 2.09, "C15–H160": 1.71}, "angles_deg": {"Si11–H159–H160": 120, "C15–H160–H159": 145}, "imaginary_wavenumber_per_cm": 774, "stiff_vibrations_per_cm": [1865, 2161, 2164], "bonded_neighbours_Å": {"Si11": "Si27 2.35, Si12 2.41, Si23 2.45", "C15": "Si27 1.88, Si31 1.94, Si16 1.94", "H159": "H160 0.91", "H160": "H159 0.91"}, "loewdin_charges_e": {"Si11": 0.09, "C15": -0.78, "H159": -0.05, "H160": 0.08, "mean of all atoms": 0.04}, "gap_eV": {"r²SCAN+rVV10": 1.4, "HSE06-D3(BJ)": 1.8}, "dipole_e_Å": 0.18}, {"state": "the path's end", "is": "a minimum", "energy_eV": 2.69, "lengths_Å": {"H159–H160": 0.74, "Si11–H159": 3.46, "C15–H160": 2.93}, "stiff_vibrations_per_cm": [2154, 2158, 4371], "bonded_neighbours_Å": {"Si11": "Si23 2.39, Si12 2.40, Si27 2.40", "C15": "Si27 1.86, Si31 1.89, Si16 1.92", "H159": "H160 0.74", "H160": "H159 0.74"}, "loewdin_charges_e": {"Si11": 0.02, "C15": -0.75, "H159": 0.04, "H160": 0.03, "mean of all atoms": 0.04}, "moments_muB": {"cell": 0.0, "Si11": -0.49, "C15": 0.41}, "gap_eV": {"r²SCAN+rVV10": 0.89, "HSE06-D3(BJ)": 1.23}, "dipole_e_Å": 0.19}, {"state": "the surface after the step", "is": "a minimum", "stiff_vibrations_per_cm": [2152, 2158], "bonded_neighbours_Å": {"Si11": "Si23 2.39, Si12 2.40, Si27 2.40", "C15": "Si27 1.86, Si31 1.89, Si16 1.92"}, "loewdin_charges_e": {"Si11": 0.01, "C15": -0.74, "mean of all atoms": 0.04}, "moments_muB": {"cell": 0.0, "Si11": -0.51, "C15": 0.42}, "gap_eV": {"r²SCAN+rVV10": 0.88, "HSE06-D3(BJ)": 1.22}, "band_edges_from_the_vacuum_eV": {"r²SCAN+rVV10": {"highest_filled": -5.14, "lowest_empty": -4.26}, "HSE06-D3(BJ)": {"highest_filled": -5.29, "lowest_empty": -4.07}}, "dipole_e_Å": 0.19}, {"state": "the leaving gas", "is": "a molecule of H₂", "lengths_Å": {"H159–H160": 0.74}, "stiff_vibrations_per_cm": [4432], "bonded_neighbours_Å": {"H159": "H160 0.74", "H160": "H159 0.74"}, "loewdin_charges_e": {"H159": 0.04, "H160": 0.04, "mean of all atoms": 0.04}, "homo_lumo_gap_eV": {"r²SCAN+rVV10": 10.91, "HSE06-D3(BJ)": 11.49}}]}, "structures": {"about": "Positions in Å of the reacting groups and the atoms that hold them, with the vacuum along +z. The slab is periodic in its plane, so two bonded atoms may be printed a cell apart. The minima and saddles are r²SCAN+rVV10's.", "the path's start": "Si11 8.39 7.83 14.97; Si12 10.80 7.72 14.98; C15 8.44 11.53 14.58; Si16 10.40 11.53 14.81; Si23 7.79 5.83 13.79; Si27 7.89 9.85 13.74; Si31 7.89 13.21 13.74; H159 7.87 7.82 16.37; H160 8.05 11.53 15.61", "the saddle": "Si11 8.42 8.00 14.85; Si12 10.81 7.75 14.97; C15 8.47 11.42 14.49; Si16 10.38 11.49 14.80; Si23 7.77 5.85 13.86; Si27 7.89 9.90 13.56; Si31 7.87 13.14 13.83; H159 8.16 9.59 16.17; H160 8.19 10.45 15.86", "the path's end": "Si11 8.42 7.85 14.89; Si12 10.81 7.71 14.98; C15 8.50 11.54 14.34; Si16 10.37 11.53 14.79; Si23 7.79 5.83 13.77; Si27 7.84 9.89 13.77; Si31 7.87 13.22 13.74; H159 7.70 10.11 17.41; H160 7.75 10.77 17.07"}, "run_times": ["relaxations with the learned potential PET-MAD and D3(BJ) (160 atoms): 39 s on 8 vCPUs (Intel Xeon).", "search for the step's paths with the learned potential PET-MAD and D3(BJ) (160 atoms): 619 s on 16 vCPUs (AMD EPYC).", "r²SCAN+rVV10 relaxation in our DFT code, with the learned potential PET-MAD choosing the steps, 6 runs (158 to 160 atoms): 94 to 373 s each on 16 vCPUs (AMD EPYC, Intel Xeon).", "r²SCAN+rVV10 single point in our DFT code, with a search for lower electronic states, 10 runs (158 to 160 atoms): 129 to 746 s each on 16 vCPUs (AMD EPYC, Intel Xeon).", "r²SCAN+rVV10 search for saddles and their ends in our DFT code, with the learned potential PET-MAD choosing the steps (160 atoms): 1,504 s on 16 vCPUs (AMD EPYC).", "r²SCAN+rVV10 relaxation of a molecule in our DFT code, with the learned potential PET-MAD choosing the steps (2 atoms): 25 s on 8 vCPUs (AMD EPYC).", "r²SCAN+rVV10 single point of a molecule in our DFT code, with a search for lower electronic states (2 atoms): 29 s on 8 vCPUs (AMD EPYC).", "rev-vdW-DF2 single point of a molecule in our DFT code, with a search for lower electronic states (2 atoms): 17 s on 8 vCPUs (AMD EPYC).", "RPBE single point of a molecule in our DFT code, with a search for lower electronic states (2 atoms): 10 s on 8 vCPUs (AMD EPYC).", "HSE06-D3(BJ) single point of a molecule in our DFT code, with a search for lower electronic states (2 atoms): 16 s on 8 vCPUs (AMD EPYC).", "rev-vdW-DF2 single point in our DFT code, with a search for lower electronic states (160 atoms): 86 s on 16 vCPUs (AMD EPYC).", "RPBE single point in our DFT code, with a search for lower electronic states (160 atoms): 93 s on 16 vCPUs (AMD EPYC).", "HSE06-D3(BJ) single point in our DFT code, with a search for lower electronic states (160 atoms): 27 s on one H200.", "rev-vdW-DF2 single points on 3 structures in our DFT code, with a search for lower electronic states (160 atoms): 671 s on 16 vCPUs (Intel Xeon).", "RPBE single points on 3 structures in our DFT code, with a search for lower electronic states (160 atoms): 533 s on 16 vCPUs (Intel Xeon).", "HSE06-D3(BJ) single points on 3 structures in our DFT code, with a search for lower electronic states (160 atoms): 58 s on one H200.", "r²SCAN+rVV10 force constants by finite differences in our DFT code, 4 runs (158 to 160 atoms): 683 to 3,578 s each on 16 vCPUs (AMD EPYC).", "r²SCAN+rVV10 force constants by finite differences in our DFT code (2 atoms): 38 s on 8 vCPUs (AMD EPYC).", "single points of a molecule or a capped cluster in HSE06-D3(BJ), ωB97M-V, r²SCAN+rVV10, in a triple-zeta basis, in our DFT code, 3 runs (2 to 25 atoms): 6 to 49 s each on 8 vCPUs (AMD EPYC).", "CCSD(T) of a molecule or a capped cluster in a triple-zeta basis, with MP2 in a quadruple-zeta one, in our DFT code, 2 runs (25 atoms): 109 to 233 s each on 32 vCPUs (AMD EPYC, Intel Xeon).", "CCSD(T) of a molecule or a capped cluster in a triple-zeta basis, with MP2 in a quadruple-zeta one, in our DFT code (2 atoms): 7 s on 8 vCPUs (AMD EPYC)."]}